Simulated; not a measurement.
{"material": "GaP₀.₅₆₂₅Sb₀.₄₃₇₅/Ge on Ge(110)", "family": "junctions between semiconductors of different families", "design": {"substrate": "Ge", "face": "110", "first": "GaP0.5625Sb0.4375", "second": "Ge"}, "junction": "GaP₀.₅₆₂₅Sb₀.₄₃₇₅/Ge on Ge(110)", "substrate": "Ge", "face": "110", "method": "VASP 6.6.1. Each layer is strained to the substrate's lattice and relaxed in r²SCAN+rVV10. Its band edges are HSE06's, plus the shift that spin–orbit coupling gives the valence edge in r²SCAN. A superlattice of the two, relaxed in r²SCAN, lines them up. An alloy's conduction edge is the centre of its lowest unfolded valley. In the first layer, high levels have a lower weight in that centre, which falls to nothing between 1.2 and 1.6 eV above the mean energy of the lower half of the valley's weight. In the first layer, the small cell gives only each valley's mean over its equivalent points, which is split as the same strain splits it in the parent crystals, by their HSE06 runs. A parent with no gap, or with no run under this sign of strain, takes a similar crystal's splitting. An alloy's valence edge comes from the centre of its cell's three top levels, split again by the standard three-band formula, with its parents' calculated splitting under this strain and the cell's own strength of spin–orbit coupling.", "check_against_measurements": {"summary": "Against 14 measured junctions between families, the barrier for holes missed by 0.38 eV on average and by up to 0.75. Ten have germanium or its tin alloy as one side, six of them from one laboratory, and all ten steps came out too large in size. Only two join a III–V to a II–VI, and both came out about 0.2 eV too small. The other two, with silicon and copper chloride, came out 0.6 eV too small, and silicon-rich layers were left out of these rules after that was seen. Ten were measured on (001), where the offset depends on the interface's make-up, and all were calculated on (110). Barriers for electrons missed by 0.34 on average, their changes were no better than predicting none, and the gaps weren't scored.", "properties": {"barrier for holes": {"bar": "missed, with values 0.38 eV off on average against a bar of 0.34, though its error in a change is 0.17 where predicting no change has 0.49", "least_change_taken_as_resolved": "0.65 eV"}}, "failed": {"barrier for electrons": "an error in a change of 0.34 eV, against a bar of 0.17 and 0.33 for predicting no change"}}, "limits": "The atoms are at rest and the interfaces abrupt. Each layer is taken as coherent and uniform, whether or not it could be grown so. This method's gaps are mostly too small, by up to about 0.3 eV in cubic III–V compounds, 0.5 in cubic II–VI ones and 0.9 in ZnO, so it can close a narrow gap that is really open. Real interfaces between families mix and dope each other, which is left out. Against the centre of the top levels in cells of 256 atoms, in r²SCAN without spin–orbit coupling, an alloy's valence edge was mostly within 0.04 eV, but up to 0.12 too low in alloys of very unlike anions, whose highest, partly localised level lay up to 0.18 above it. The small cell also mixes the valleys, so the conduction edge can lie 0.3 eV or more above the cell's lowest level, and is then uncertain by about 0.1. The check against measurements was made without the lower weight of high levels or the parents' splitting of the valleys, so it doesn't test those steps.", "definition": "A barrier is the step in energy that a carrier meets in passing from the first layer into the second, as the mean of the superlattice's two interfaces. For electrons it is the second layer's conduction edge less the first's, and for holes the first layer's valence edge less the second's.", "barriers_eV": {"HSE06": {"electrons": -0.286, "holes": -0.295}, "HSE06 with spin–orbit coupling": {"electrons": -0.286, "holes": -0.275}}, "alignment_as_calculated": "of type I, with both carriers in the second layer, though its smaller barrier is near enough to zero for the method's error to change the type", "first_layer": {"material": "GaP0.5625Sb0.4375", "cell": "one special quasirandom structure of 32 atoms", "unstrained_a_by_Vegards_law_A": 5.73, "mean_strain_in_plane_percent": -1.4, "strain_along_growth_axis_percent": 0.78, "mean_tensile_stress_in_plane_GPa": -2.0, "mean_bond_lengths_A": {"Ga–P": 2.377, "Ga–Sb": 2.59}, "band_gap_eV": {"HSE06": 1.393, "HSE06 with spin–orbit coupling": 1.278}, "HSE06_valleys_above_conduction_edge_eV": {"L": [0.24, 0.24, 0.0, 0.0], "Δ": [0.15, 0.15, 0.01], "X": [0.22, 0.22, 0.06], "Γ": [0.17]}, "splitting_of_top_two_valence_bands_from_its_parents_under_this_strain_eV": 0.101, "small_cells_own_highest_level_above_the_valence_edge_eV": 0.145, "structure_before_relaxing": {"cell_A": [[7.99, 0.0, 0.0], [0.0, 11.3, 0.0], [0.0, 0.0, 8.172]], "symbols": ["Ga", "P", "Ga", "P", "Ga", "Sb", "Ga", "P", "Ga", "P", "Ga", "P", "Ga", "Sb", "Ga", "Sb", "Ga", "P", "Ga", "P", "Ga", "P", "Ga", "Sb", "Ga", "P", "Ga", "Sb", "Ga", "Sb", "Ga", "Sb"], "positions_A": [[0.0, 0.0, 1.022], [0.0, 1.412, 3.065], [1.998, 2.825, 3.065], [1.998, 4.238, 1.022], [0.0, 0.0, 5.108], [0.0, 1.412, 7.151], [1.998, 2.825, 7.151], [1.998, 4.238, 5.108], [0.0, 5.65, 1.022], [0.0, 7.062, 3.065], [1.998, 8.475, 3.065], [1.998, 9.888, 1.022], [0.0, 5.65, 5.108], [0.0, 7.062, 7.151], [1.998, 8.475, 7.151], [1.998, 9.888, 5.108], [3.995, 0.0, 1.022], [3.995, 1.412, 3.065], [5.993, 2.825, 3.065], [5.993, 4.238, 1.022], [3.995, 0.0, 5.108], [3.995, 1.412, 7.151], [5.993, 2.825, 7.151], [5.993, 4.238, 5.108], [3.995, 5.65, 1.022], [3.995, 7.062, 3.065], [5.993, 8.475, 3.065], [5.993, 9.888, 1.022], [3.995, 5.65, 5.108], [3.995, 7.062, 7.151], [5.993, 8.475, 7.151], [5.993, 9.888, 5.108]]}, "structure_after_relaxing": {"cell_A": [[7.99, 0.0, 0.0], [0.0, 11.3, 0.0], [0.0, 0.0, 8.167]], "symbols": ["Ga", "P", "Ga", "P", "Ga", "Sb", "Ga", "P", "Ga", "P", "Ga", "P", "Ga", "Sb", "Ga", "Sb", "Ga", "P", "Ga", "P", "Ga", "P", "Ga", "Sb", "Ga", "P", "Ga", "Sb", "Ga", "Sb", "Ga", "Sb"], "positions_A": [[0.158, 0.007, 1.186], [0.045, 1.498, 2.997], [2.011, 2.846, 3.045], [2.017, 4.187, 1.074], [-0.0, 0.167, 4.913], [0.022, 1.449, 7.18], [2.099, 2.99, 7.147], [2.026, 4.185, 5.033], [0.007, 5.477, 1.142], [0.051, 6.961, 3.005], [2.023, 8.362, 2.927], [2.035, 9.927, 1.131], [0.17, 5.62, 4.959], [0.063, 6.982, 7.18], [1.999, 8.664, 7.337], [2.017, 9.908, 5.056], [3.86, 0.129, 1.065], [3.955, 1.485, 3.029], [5.985, 2.711, 2.932], [5.967, 4.19, 1.107], [3.979, 0.278, 5.093], [3.935, 1.492, 7.203], [5.851, 2.864, 7.326], [5.979, 4.197, 5.071], [3.985, 5.506, 1.162], [3.946, 6.965, 3.002], [5.974, 8.197, 3.039], [5.978, 9.905, 1.088], [3.839, 5.653, 4.938], [3.943, 6.989, 7.178], [6.003, 8.495, 7.124], [5.959, 9.915, 5.0]]}}, "second_layer": {"material": "Ge", "cell": "four atoms", "unstrained_a_by_Vegards_law_A": 5.65, "mean_strain_in_plane_percent": 0.0, "strain_along_growth_axis_percent": -0.0, "mean_tensile_stress_in_plane_GPa": -0.1, "mean_bond_lengths_A": {"Ge–Ge": 2.447}, "band_gap_eV": {"HSE06": 0.812, "HSE06 with spin–orbit coupling": 0.716}, "HSE06_valleys_above_conduction_edge_eV": {"L": [-0.0, -0.0, 0.0, 0.0], "Γ": [0.09], "Δ": [0.24, 0.24, 0.24], "X": [0.44, 0.44, 0.44]}, "r2SCAN_splitting_of_top_two_valence_bands_eV": 0.0, "structure_before_relaxing": {"cell_A": [[3.995, 0.0, 0.0], [0.0, 5.65, 0.0], [0.0, 0.0, 3.995]], "symbols": ["Ge", "Ge", "Ge", "Ge"], "positions_A": [[0.0, 0.0, 0.999], [0.0, 1.412, 2.996], [1.998, 2.825, 2.996], [1.998, 4.238, 0.999]]}, "structure_after_relaxing": {"cell_A": [[3.995, 0.0, 0.0], [0.0, 5.65, 0.0], [0.0, 0.0, 3.995]], "symbols": ["Ge", "Ge", "Ge", "Ge"], "positions_A": [[0.0, 0.0, 0.999], [0.0, 1.412, 2.996], [1.998, 2.825, 2.996], [1.998, 4.238, 0.999]]}}, "superlattice_before_relaxing": {"cell_A": [[7.99, 0.0, 0.0], [0.0, 11.3, 0.0], [0.0, 0.0, 32.315]], "symbols": ["Ga", "P", "Ga", "P", "Ga", "Sb", "Ga", "P", "Ga", "P", "Ga", "P", "Ga", "Sb", "Ga", "Sb", "Ga", "P", "Ga", "P", "Ga", "P", "Ga", "Sb", "Ga", "P", "Ga", "Sb", "Ga", "Sb", "Ga", "Sb", "Ga", "P", "Ga", "P", "Ga", "Sb", "Ga", "P", "Ga", "P", "Ga", "P", "Ga", "Sb", "Ga", "Sb", "Ga", "P", "Ga", "P", "Ga", "P", "Ga", "Sb", "Ga", "P", "Ga", "Sb", "Ga", "Sb", "Ga", "Sb", "Ge", "Ge", "Ge", "Ge", "Ge", "Ge", "Ge", "Ge", "Ge", "Ge", "Ge", "Ge", "Ge", "Ge", "Ge", "Ge", "Ge", "Ge", "Ge", "Ge", "Ge", "Ge", "Ge", "Ge", "Ge", "Ge", "Ge", "Ge", "Ge", "Ge", "Ge", "Ge", "Ge", "Ge", "Ge", "Ge", "Ge", "Ge", "Ge", "Ge", "Ge", "Ge", "Ge", "Ge", "Ge", "Ge", "Ge", "Ge", "Ge", "Ge", "Ge", "Ge", "Ge", "Ge", "Ge", "Ge", "Ge", "Ge", "Ge", "Ge", "Ge", "Ge", "Ge", "Ge"], "positions_A": [[0.158, 0.007, 1.186], [0.045, 1.498, 2.997], [2.011, 2.846, 3.045], [2.017, 4.187, 1.074], [7.99, 0.167, 4.913], [0.022, 1.449, 7.18], [2.099, 2.99, 7.147], [2.026, 4.185, 5.033], [0.007, 5.477, 1.142], [0.051, 6.961, 3.005], [2.023, 8.362, 2.927], [2.035, 9.927, 1.131], [0.17, 5.62, 4.959], [0.063, 6.982, 7.18], [1.999, 8.664, 7.337], [2.017, 9.908, 5.056], [3.86, 0.129, 1.065], [3.955, 1.485, 3.029], [5.985, 2.711, 2.932], [5.967, 4.19, 1.107], [3.979, 0.278, 5.093], [3.935, 1.492, 7.203], [5.851, 2.864, 7.326], [5.979, 4.197, 5.071], [3.985, 5.506, 1.162], [3.946, 6.965, 3.002], [5.974, 8.197, 3.039], [5.978, 9.905, 1.088], [3.839, 5.653, 4.938], [3.943, 6.989, 7.178], [6.003, 8.495, 7.124], [5.959, 9.915, 5.0], [0.158, 0.007, 9.353], [0.045, 1.498, 11.164], [2.011, 2.846, 11.212], [2.017, 4.187, 9.241], [7.99, 0.167, 13.08], [0.022, 1.449, 15.347], [2.099, 2.99, 15.314], [2.026, 4.185, 13.2], [0.007, 5.477, 9.309], [0.051, 6.961, 11.172], [2.023, 8.362, 11.094], [2.035, 9.927, 9.298], [0.17, 5.62, 13.126], [0.063, 6.982, 15.346], [1.999, 8.664, 15.504], [2.017, 9.908, 13.223], [3.86, 0.129, 9.232], [3.955, 1.485, 11.196], [5.985, 2.711, 11.099], [5.967, 4.19, 9.274], [3.979, 0.278, 13.26], [3.935, 1.492, 15.37], [5.851, 2.864, 15.493], [5.979, 4.197, 13.238], [3.985, 5.506, 9.329], [3.946, 6.965, 11.169], [5.974, 8.197, 11.206], [5.978, 9.905, 9.255], [3.839, 5.653, 13.105], [3.943, 6.989, 15.345], [6.003, 8.495, 15.291], [5.959, 9.915, 13.167], [7.99, 0.0, 17.333], [7.99, 1.412, 19.33], [1.998, 2.825, 19.33], [1.998, 4.238, 17.333], [7.99, 0.0, 21.328], [7.99, 1.412, 23.325], [1.998, 2.825, 23.325], [1.998, 4.238, 21.328], [7.99, 0.0, 25.323], [7.99, 1.412, 27.321], [1.998, 2.825, 27.321], [1.998, 4.238, 25.323], [7.99, 0.0, 29.318], [7.99, 1.412, 31.316], [1.998, 2.825, 31.316], [1.998, 4.238, 29.318], [7.99, 5.65, 17.333], [7.99, 7.062, 19.33], [1.998, 8.475, 19.33], [1.998, 9.888, 17.333], [7.99, 5.65, 21.328], [7.99, 7.062, 23.325], [1.998, 8.475, 23.325], [1.998, 9.888, 21.328], [7.99, 5.65, 25.323], [7.99, 7.062, 27.321], [1.998, 8.475, 27.321], [1.998, 9.888, 25.323], [7.99, 5.65, 29.318], [7.99, 7.062, 31.316], [1.998, 8.475, 31.316], [1.998, 9.888, 29.318], [3.995, 0.0, 17.333], [3.995, 1.412, 19.33], [5.993, 2.825, 19.33], [5.993, 4.238, 17.333], [3.995, 0.0, 21.328], [3.995, 1.412, 23.325], [5.993, 2.825, 23.325], [5.993, 4.238, 21.328], [3.995, 0.0, 25.323], [3.995, 1.412, 27.321], [5.993, 2.825, 27.321], [5.993, 4.238, 25.323], [3.995, 0.0, 29.318], [3.995, 1.412, 31.316], [5.993, 2.825, 31.316], [5.993, 4.238, 29.318], [3.995, 5.65, 17.333], [3.995, 7.062, 19.33], [5.993, 8.475, 19.33], [5.993, 9.888, 17.333], [3.995, 5.65, 21.328], [3.995, 7.062, 23.325], [5.993, 8.475, 23.325], [5.993, 9.888, 21.328], [3.995, 5.65, 25.323], [3.995, 7.062, 27.321], [5.993, 8.475, 27.321], [5.993, 9.888, 25.323], [3.995, 5.65, 29.318], [3.995, 7.062, 31.316], [5.993, 8.475, 31.316], [5.993, 9.888, 29.318]]}, "superlattice_after_relaxing": {"cell_A": [[7.99, 0.0, 0.0], [0.0, 11.3, 0.0], [0.0, 0.0, 32.315]], "symbols": ["Ga", "P", "Ga", "P", "Ga", "Sb", "Ga", "P", "Ga", "P", "Ga", "P", "Ga", "Sb", "Ga", "Sb", "Ga", "P", "Ga", "P", "Ga", "P", "Ga", "Sb", "Ga", "P", "Ga", "Sb", "Ga", "Sb", "Ga", "Sb", "Ga", "P", "Ga", "P", "Ga", "Sb", "Ga", "P", "Ga", "P", "Ga", "P", "Ga", "Sb", "Ga", "Sb", "Ga", "P", "Ga", "P", "Ga", "P", "Ga", "Sb", "Ga", "P", "Ga", "Sb", "Ga", "Sb", "Ga", "Sb", "Ge", "Ge", "Ge", "Ge", "Ge", "Ge", "Ge", "Ge", "Ge", "Ge", "Ge", "Ge", "Ge", "Ge", "Ge", "Ge", "Ge", "Ge", "Ge", "Ge", "Ge", "Ge", "Ge", "Ge", "Ge", "Ge", "Ge", "Ge", "Ge", "Ge", "Ge", "Ge", "Ge", "Ge", "Ge", "Ge", "Ge", "Ge", "Ge", "Ge", "Ge", "Ge", "Ge", "Ge", "Ge", "Ge", "Ge", "Ge", "Ge", "Ge", "Ge", "Ge", "Ge", "Ge", "Ge", "Ge", "Ge", "Ge", "Ge", "Ge", "Ge", "Ge", "Ge", "Ge"], "positions_A": [[0.157, -0.003, 1.054], [0.049, 1.425, 2.928], [2.008, 2.789, 3.003], [1.997, 4.19, 1.054], [7.994, 0.102, 4.849], [0.026, 1.37, 7.124], [2.103, 2.911, 7.104], [2.032, 4.107, 4.998], [0.003, 5.542, 1.035], [0.054, 6.882, 2.997], [2.01, 8.28, 2.878], [2.0, 9.806, 1.05], [0.173, 5.531, 4.926], [0.064, 6.916, 7.129], [2.001, 8.595, 7.263], [2.028, 9.852, 4.986], [3.849, -0.004, 1.118], [3.953, 1.413, 3.021], [5.989, 2.65, 2.848], [5.995, 4.175, 1.029], [3.984, 0.231, 5.079], [3.942, 1.423, 7.178], [5.86, 2.788, 7.262], [5.979, 4.118, 5.002], [3.995, 5.528, 1.006], [3.944, 6.881, 2.944], [5.983, 8.101, 3.012], [6.0, 9.82, 1.075], [3.842, 5.575, 4.883], [3.947, 6.924, 7.118], [6.006, 8.432, 7.075], [5.956, 9.857, 4.947], [0.161, -0.07, 9.296], [0.049, 1.424, 11.105], [2.014, 2.779, 11.139], [2.02, 4.124, 9.18], [7.989, 0.076, 13.013], [0.006, 1.42, 15.256], [2.122, 2.936, 15.236], [2.026, 4.114, 13.127], [0.009, 5.411, 9.254], [0.056, 6.886, 11.12], [2.026, 8.286, 11.016], [2.039, 9.85, 9.224], [0.161, 5.543, 13.071], [0.029, 6.992, 15.254], [1.993, 8.62, 15.429], [2.022, 9.828, 13.132], [3.866, 0.05, 9.182], [3.957, 1.416, 11.128], [5.99, 2.637, 11.015], [5.973, 4.123, 9.199], [3.992, 0.183, 13.166], [3.962, 1.424, 15.246], [5.836, 2.831, 15.416], [5.983, 4.117, 13.147], [3.991, 5.439, 9.27], [3.95, 6.89, 11.119], [5.98, 8.118, 11.184], [5.982, 9.825, 9.224], [3.852, 5.572, 13.055], [3.968, 7.0, 15.267], [5.998, 8.563, 15.41], [5.966, 9.821, 13.16], [7.988, 0.017, 17.469], [7.98, 1.496, 19.407], [1.994, 2.886, 19.366], [2.025, 4.229, 17.325], [7.987, 0.069, 21.392], [7.989, 1.492, 23.381], [1.993, 2.908, 23.367], [1.989, 4.319, 21.358], [7.988, 0.075, 25.374], [7.986, 1.475, 27.377], [1.997, 2.877, 27.385], [1.997, 4.302, 25.385], [7.992, 0.086, 29.387], [8.018, 1.45, 31.42], [1.997, 2.896, 31.375], [1.999, 4.311, 29.369], [7.99, 5.582, 17.446], [7.981, 7.149, 19.342], [2.003, 8.562, 19.385], [2.015, 9.982, 17.397], [7.987, 5.746, 21.362], [7.99, 7.134, 23.377], [1.995, 8.548, 23.4], [1.988, 9.951, 21.397], [7.99, 5.718, 25.376], [7.987, 7.139, 27.368], [1.998, 8.551, 27.399], [1.997, 9.964, 25.395], [8.002, 5.722, 29.362], [8.008, 7.045, 31.409], [2.001, 8.508, 31.379], [1.998, 9.968, 29.403], [3.983, 0.129, 17.297], [3.996, 1.5, 19.348], [5.987, 2.9, 19.426], [5.957, 4.232, 17.396], [3.99, 0.056, 21.344], [3.99, 1.489, 23.348], [5.99, 2.904, 23.394], [5.993, 4.326, 21.404], [3.994, 0.079, 25.362], [3.999, 1.473, 27.382], [5.992, 2.893, 27.404], [5.989, 4.306, 25.401], [3.995, 0.087, 29.408], [3.97, 1.45, 31.458], [5.995, 2.851, 31.392], [5.994, 4.31, 29.405], [3.987, 5.644, 17.502], [3.993, 7.156, 19.407], [5.976, 8.576, 19.367], [5.965, 9.97, 17.355], [3.989, 5.728, 21.39], [3.989, 7.132, 23.388], [5.989, 8.541, 23.372], [5.994, 9.953, 21.381], [3.992, 5.72, 25.382], [3.998, 7.139, 27.369], [5.991, 8.56, 27.345], [5.99, 9.965, 25.352], [3.986, 5.721, 29.357], [3.982, 7.045, 31.397], [5.995, 8.412, 31.217], [5.994, 9.965, 29.341]]}, "run_times": ["r²SCAN+rVV10 relaxation of a strained layer in VASP, 2 runs (4 to 32 atoms): 65 to 1,611 s each on 16 vCPUs (AMD EPYC, Intel Xeon).", "r²SCAN and HSE06 levels of a strained layer in VASP, 2 runs (4 to 32 atoms): 246 to 1,820 s each on 16 vCPUs (AMD EPYC, Intel Xeon).", "r²SCAN levels of a strained layer, without and with spin–orbit coupling, in VASP, 2 runs (4 to 32 atoms): 62 to 659 s each on 16 vCPUs (AMD EPYC, Intel Xeon).", "r²SCAN relaxation of the superlattice in VASP (128 atoms): 4,195 s on 60 vCPUs (AMD EPYC)."]}